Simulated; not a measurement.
{"formula": "C10H13Cl3N4Ni", "space_group": "Cc", "property": "relaxed structure and formation energy", "method": {"name": "r²SCAN+rVV10", "program": "dft", "known_error": "On molecular and organic crystals with hydrogen in our tests, none with a Hubbard U, it put 14 formation energies 0.1 eV per atom below their measured enthalpies, and made volumes 5% too small, on average. Its competing phases and elements may have used any of our builds. Put on one zero, their energies agreed within 0.13 meV per atom in nine of ten, but about one magnetic run in fifty ended in another state."}, "notes": ["The hull is built from a list of measured and predicted phases of these elements, in the same method. Most of those were relaxed by a learned potential and then loosely by DFT, which in a few left the potential's cell as it was.", "In our tests the cohesive energies of 22 transition metals missed by 0.4 eV per atom on average, and a compound carries its elements' errors in proportion.", "The formation energy leaves out zero-point energy, which matters with so much hydrogen, and in our tests those of compounds rich in N–H bonds lay 0.06 to 0.19 eV per atom below their measured enthalpies.", "The cohesive energy is relative to free atoms, and not to free molecules.", "An organic compound can lie far above the hull and still keep, since its bonds change only over high barriers.", "The groups are judged by their atoms' distances, and leave out bonds to metals.", "A label such as C1 counts that element's sites, in the structure's order.", "The formation energy is relative to ferromagnetic fcc Ni, graphite, N₂ molecules, H₂ molecules and Cl₂ molecules.", "Our list of phases has no other structure of this formula, so none was compared.", "Without a U, the gap in r²SCAN+rVV10 of a compound with moments on an open d shell can be several times too narrow.", "r²SCAN+rVV10 can choose the wrong magnetic order, or give one to a crystal that really has none."], "caution": "Some of these results are doubtful; see the notes after them.", "values": {"formation_energy_eV_per_atom": -0.248, "energy_above_hull_meV_per_atom": 180, "cohesive_energy_eV_per_atom": 4.62, "band_gap_eV": 1.58, "gap_is_direct": true, "least_direct_gap_eV": 1.58, "density_g_per_cm3": 1.75, "volume_Å3_per_atom": 10.83, "magnetic_order": "ferromagnetic", "kind_of_order_is_decided_in_this_method": false, "net_moment_μB_per_formula_unit": 2.0, "covalent_groups_of_non_metals_per_formula_unit": {"C5H6N2": 1, "C5H7N2": 1}, "dimensions_of_bonding": 0, "is_polar": true, "nearest_neighbours_Å": {"N–H": 1.01, "C–H": 1.08, "C–N": 1.33, "Ni–N": 1.98, "H–Cl": 2.17, "Ni–Cl": 2.25}, "neighbours": {"Ni": "1 N at 1.98 Å and 3 Cl at 2.25 Å [NiNCl₃ tetrahedron, angles 103 to 125°]", "C1 and C10": "1 H at 1.08 Å, 1 N at 1.35 to 1.36 Å and 1 C at 1.36 to 1.37 Å (N–C–C 120 to 123°)", "C2, C4, C5, C6, C7 and C8": "1 H at 1.08 Å and 2 C at 1.36 to 1.41 Å (C–C–C 118 to 121°)", "C3 and C9": "2 N at 1.33 to 1.36 Å and 1 C at 1.41 Å", "N1": "2 C at 1.35 Å (119° apart) and 1 Ni at 1.98 Å", "N2 and N3": "2 H at 1.01 to 1.02 Å (119 to 120° apart) and 1 C at 1.33 to 1.35 Å", "N4": "1 H at 1.02 Å and 2 C at 1.36 Å (C–N–C 123°)", "H1, H3, H5, H6, H7, H8, H11 and H13": "1 C at 1.08 Å", "H2, H9 and H12": "1 N at 1.01 to 1.02 Å, facing 1 Cl at 2.29 to 2.43 Å (N–H···Cl 136 to 162°)", "H4": "1 N at 1.01 Å, facing 1 Cl at 2.58 Å (N–H···Cl 174°)", "H10": "1 N at 1.02 Å, facing 1 Cl at 2.17 Å (N–H···Cl 168°)", "Cl1 and Cl3": "1 Ni at 2.25 Å", "Cl2": "1 H at 2.17 Å (bonded to another atom) and 1 Ni at 2.25 Å"}, "lowest_mixture_of_other_formulas": [{"formula": "NH4Cl", "space_group": "P-43m", "share_of_atoms": 0.581, "formation_energy_eV_per_atom": -0.706, "structure_is_from": "the Materials Project"}, {"formula": "C", "share_of_atoms": 0.306}, {"formula": "C3H6N6", "space_group": "P2_1/c", "share_of_atoms": 0.081, "formation_energy_eV_per_atom": -0.23}, {"formula": "Ni", "share_of_atoms": 0.032}], "energy_above_that_mixture_meV_per_atom": 180}, "structure": {"cell": {"a": 12.698, "b": 8.04, "c": 13.63, "beta": 105.13}, "sites": [["Ni", "4a", -0.0009, 0.1767, -0.0067], ["C", "4a", 0.006, 0.4557, 0.1204], ["C", "4a", 0.026, 0.442, 0.7039], ["C", "4a", 0.0496, 0.2171, 0.2196], ["C", "4a", 0.0606, 0.4851, 0.3001], ["C", "4a", 0.0718, 0.3156, 0.3083], ["C", "4a", 0.2407, 0.2189, 0.5939], ["C", "4a", 0.2483, 0.3881, 0.5862], ["C", "4a", 0.2692, 0.1403, 0.6893], ["C", "4a", 0.2845, 0.4847, 0.6747], ["C", "4a", 0.3049, 0.2361, 0.774], ["N", "4a", 0.0182, 0.2884, 0.1264], ["N", "4a", 0.058, 0.0504, 0.2267], ["N", "4a", 0.2949, 0.351, 0.1737], ["N", "4a", 0.3112, 0.4035, 0.7653], ["H", "4a", 0.0145, 0.3092, 0.6936], ["H", "4a", 0.0421, 0.0198, 0.6629], ["H", "4a", 0.0778, 0.4378, 0.8675], ["H", "4a", 0.0931, 0.0027, 0.7945], ["H", "4a", 0.0957, 0.2537, 0.3813], ["H", "4a", 0.2143, 0.1436, 0.5262], ["H", "4a", 0.2297, 0.4511, 0.5135], ["H", "4a", 0.2645, 0.007, 0.6966], ["H", "4a", 0.2714, 0.2902, 0.1063], ["H", "4a", 0.3179, 0.2857, 0.2398], ["H", "4a", 0.3299, 0.1882, 0.8507], ["H", "4a", 0.3402, 0.469, 0.8309], ["H", "4a", 0.4785, -0.006, 0.5441], ["Cl", "4a", 0.1647, 0.1614, 0.9633], ["Cl", "4a", 0.3537, 0.1911, 0.3941], ["Cl", "4a", 0.4532, 0.4073, -0.0002]], "relaxed_in": "r²SCAN+rVV10", "before_relaxation": {"source": "a measured one from the Crystallography Open Database", "space_group": "Cc", "cell": {"a": 12.927, "b": 8.064, "c": 13.989, "beta": 106.16}, "sites": [["Ni", "4a", 0, 0.1559, 0], ["C", "4a", 0.0091, 0.4441, 0.125], ["C", "4a", 0.0285, 0.4537, 0.7062], ["C", "4a", 0.0495, 0.2074, 0.223], ["C", "4a", 0.0607, 0.4761, 0.2997], ["C", "4a", 0.0717, 0.3074, 0.3097], ["C", "4a", 0.2461, 0.2205, 0.595], ["C", "4a", 0.2527, 0.3884, 0.5863], ["C", "4a", 0.2701, 0.145, 0.6891], ["C", "4a", 0.2844, 0.4877, 0.6725], ["C", "4a", 0.3019, 0.2425, 0.7714], ["N", "4a", 0.0196, 0.276, 0.1313], ["N", "4a", 0.058, 0.0422, 0.2311], ["N", "4a", 0.2923, 0.3491, 0.169], ["N", "4a", 0.308, 0.41, 0.7614], ["H", "4a", 0.0202, 0.3395, 0.6985], ["H", "4a", 0.0445, 0.0184, 0.6785], ["H", "4a", 0.0749, 0.4569, 0.856], ["H", "4a", 0.077, 0.0034, 0.789], ["H", "4a", 0.0934, 0.2591, 0.3725], ["H", "4a", 0.2254, 0.1553, 0.538], ["H", "4a", 0.2363, 0.4372, 0.5236], ["H", "4a", 0.2643, 0.0307, 0.695], ["H", "4a", 0.2774, 0.2993, 0.1124], ["H", "4a", 0.3124, 0.2928, 0.2232], ["H", "4a", 0.3195, 0.1949, 0.8345], ["H", "4a", 0.326, 0.47, 0.8108], ["H", "4a", 0.4876, 0.008, 0.5621], ["Cl", "4a", 0.1564, 0.1655, 0.9568], ["Cl", "4a", 0.3641, 0.2061, 0.3908], ["Cl", "4a", 0.4524, 0.3864, 0.0029]]}}, "measured": ["Measured at 100 K: a = 12.927 Å, b = 8.064 Å, c = 13.989 Å and β = 106.16° (Fun et al., Acta Crystallographica E, 2008; COD 2217887). The relaxed volume is 4.1% smaller. In the measured cell, the relaxed fractional coordinates put every atom but H within 0.20 Å of its measured place, and every H within 0.30 Å. A measured place of H is often rough, above all where it was found with X-rays, which hardly see H and put it too near the atom that it is bonded to."], "notes_on_the_results": {"notes": ["DFT reaches this structure both by itself and after a learned potential has taken the relaxation's first steps. No distortion of lower symmetry was looked for, except any that an order of spins or orbitals brings, so the crystal may be unstable against one.", "The strongest bonds, judged by their lengths, form separate NiC₅N₂H₆Cl₃ and C₅H₇N₂ groups, and the shortest contact between those is H–Cl at 2.17 Å. Between atoms other than H it is N–Cl at 3.17 Å.", "The magnetic order is undecided, since the lowest states are too close to rank with confidence. The spins lie 7.4 Å or more apart and hardly couple, so they would be paramagnetic at all but the lowest temperatures.", "The band gap is direct, at the zone-boundary point k = (0.5, 0.5, 0). Both edges of the gap belong to the minority spin. Here k is in the reciprocal axes of the conventional cell."]}, "run_times": {"relaxation_and_ground_state": ["The learned potential PET-OMat, first guess at the structure, which DFT may not use (62 atoms): 41 s on 4 vCPUs (AMD EPYC).", "r²SCAN+rVV10 single point, 12 runs: from 20 s (62 atoms, 15 k-points, light settings) to 76 s (62 atoms, 18 k-points, spin-polarised) on 16 vCPUs (Intel Xeon), summing to 8.1 min.", "r²SCAN+rVV10 relaxation, 5 runs (62 atoms, spin-polarised): from 46 s (18 k-points, 2 steps) to 2.2 min (15 k-points, 10 steps) on 16 vCPUs, summing to 8.8 min.", "r²SCAN+rVV10 single point with band energies, 3 runs (62 atoms, 64 k-points, spin-polarised): from 2.8 min (bands at 30 k-points) to 4.3 min (bands at 58 k-points) on 16 vCPUs (Intel Xeon), summing to 11 min.", "Together these used 7.4 vCPU-hours."]}}